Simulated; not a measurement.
{"material": "amorphous SiO₂/largely crystalline HfO₂ with an oxide layer of 75% Tl and 25% Al", "family": "dipole layers between amorphous silica and largely crystalline hafnia", "design": {"dopant": "Al", "codopant": "Tl", "share": 75}, "added_cations_1e14_per_cm2": {"Al": 1.81, "Tl": 5.44}, "method": "Learned potentials made this structure. NEP89 quenched the two films, and PET-MAD relaxed them, and then, with every mass set to 25 u, melted the middle of the stack at 5000 K, held it at 3200 K for 4.5 ps, cooled it to 1400 K in 9 ps and then to 100 K, and relaxed it. r²SCAN at 500 eV (PAW, Γ point, dipole correction) then relaxed it for up to 12 steps, towards 0.12 eV/Å. Atoms tagged 0 stayed where the potentials put them, and those tagged 2 moved as one body. The undoped stacks' and crystalline oxides' values were calculated beforehand in the DFT code, with the same PAW files. A threshold shift is the vacuum step of a blank, which is the same stack with a layer of HfO₂, less this stack's.", "check_against_measurements": "This method missed its check: for six elements, differences between mean shifts were 0.32 V off, where 0.25 was allowed and predicting no change gives 0.44. That supports a large change's direction, and not its size. The other quantities are unchecked. Measured with Al alone, in other stacks: +40 mV for each 10¹⁴/cm² (Suarez-Segovia et al., IEEE Electron Device Letters), and +0.12 V for 0.56 nm of its oxide (Zheng et al., IEEE Transactions on Electron Devices, 2022). No measured shift was compared for Tl.", "limits": "There is no silicon channel, gate metal or fixed charge, and the layer was put at the interface by hand. The potentials have no explicit long-range electrostatics. PET-MAD's energies favour large dipoles more than r²SCAN's do, so it probably exaggerates differences between layers. The slab's free faces can set its gap. The melt's height is fixed by an assumed volume for each oxide, which the added thickness mostly repeats.", "note": "This is one small glass. Its step scatters from glass to glass by 0.6 to 1.2 V, depending on the layer, so only the mean of many is a prediction. A state's shares are as the DFT code divides it among the atoms, and another division would give other shares.", "zero_of_the_shifts": "The blank only adds HfO₂ to HfO₂, which should shift nothing, yet its vacuum step lies 0.26 ± 0.05 V from that of the stack with no layer, for an unknown cause. So the zero of these shifts is unsure by about that much, and those from the blank were mostly more negative than the measured ones.", "threshold_shift_of_all_cells_V": {"mean": -1.077, "standard_error": 0.091, "cells": 123, "mean_from_the_stack_with_no_layer": -0.815}, "r2SCAN": {"vacuum_step_hafnia_less_silica_eV": -0.13, "slab_gap_eV": 3.218, "highest_filled_state_shares": {"O": 0.87, "Si": 0.0, "Hf": 0.04, "Tl": 0.09, "Al": 0.0}, "lowest_empty_state_shares": {"O": 0.32, "Si": 0.02, "Hf": 0.12, "Tl": 0.53, "Al": 0.0}, "threshold_shift_V": -1.414, "largest_force_left_eV_per_angstrom": 0.083, "dopants": {"Al": {"effective_coordination_number": 4.42, "oxygen_bond_angstrom": 1.813, "share_of_its_oxygens_on_Si": 0.12, "share_of_its_oxygens_on_Hf": 0.75}, "Tl": {"effective_coordination_number": 3.18, "oxygen_bond_angstrom": 2.613, "share_of_its_oxygens_on_Si": 0.58, "share_of_its_oxygens_on_Hf": 0.58}}, "Si_O_Si_bridges": 45, "oxygens_on_one_Si": 6, "O_O_bonds": 0}, "structure_from_the_learned_potentials": {"cell_angstrom": [10.5, 10.5, 29.0], "elements": "O Si Si Si O O O Si O O O O O O O Si O O Si Si O O Si O O Si O O Si O Si O Si O Si O O O Si O O O O O Si Si O O O Si O O O O Si O O Si O O O O O Si O Si O Si Si Si O O O O O Hf O Hf O O Hf Hf Hf Hf Hf O O O Hf O O O O Hf O Hf O O O O O O O O O O O O O Hf O Hf Hf O Hf Hf O O O O Hf Hf O O O Hf O O Hf O Hf Hf Hf O O O Hf O O O O Hf O O O O O Tl Tl Tl Tl O O Al Tl O Tl Al", "tags": "11101010011010101100010010001110100001111110111101101010100001010011101011112111111121212122222122121222122212212221111121112221112222112212212111111111111111", "positions_angstrom": [[9.303, 2.076, 9.955], [6.011, 10.043, 10.241], [3.147, 6.714, 10.997], [6.634, 8.382, 7.643], [6.655, 6.6, 13.947], [3.826, 2.789, 8.958], [6.96, 0.862, 10.535], [9.465, 2.589, 8.411], [0.504, 2.255, 7.947], [9.025, 10.349, 11.629], [2.066, 7.342, 9.95], [0.215, 10.23, 7.905], [3.051, 9.86, 11.894], [9.564, 5.928, 6.224], [4.483, 10.463, 9.781], [0.152, 10.073, 6.269], [0.13, 5.647, 10.502], [6.656, 5.826, 11.42], [8.408, 1.641, 5.974], [4.251, 2.934, 7.419], [5.741, 6.997, 7.645], [4.256, 9.245, 14.125], [5.97, 5.375, 7.566], [7.142, 5.053, 6.502], [4.356, 6.165, 10.055], [5.689, 0.572, 6.236], [8.088, 7.968, 7.1], [10.138, 7.206, 8.534], [9.355, 3.594, 13.104], [0.309, 3.824, 12.387], [5.629, 5.189, 10.383], [8.391, 1.663, 7.609], [3.578, 3.136, 10.491], [6.766, 9.087, 9.086], [2.854, 0.858, 6.282], [1.548, 0.157, 5.61], [4.211, 0.313, 5.566], [1.648, 0.637, 10.074], [0.422, 7.163, 9.94], [8.313, 7.678, 12.212], [4.851, 3.946, 11.083], [10.437, 8.311, 10.945], [2.075, 3.749, 10.431], [4.683, 4.481, 7.119], [9.488, 8.841, 12.152], [4.307, 9.044, 12.546], [6.592, 8.902, 15.386], [8.579, 5.048, 13.014], [3.076, 2.492, 6.357], [7.577, 6.307, 12.65], [2.288, 5.683, 11.961], [6.43, 4.784, 9.002], [10.089, 8.952, 13.62], [9.149, 4.119, 8.015], [6.706, 7.283, 15.461], [2.651, 0.53, 7.892], [3.898, 7.513, 12.182], [9.586, 7.378, 7.001], [9.504, 0.503, 5.576], [8.792, 3.213, 5.576], [6.974, 1.133, 5.386], [3.542, 1.813, 11.399], [6.045, 9.573, 6.731], [3.162, 0.407, 10.682], [5.433, 1.809, 7.273], [8.686, 4.574, 6.521], [8.504, 2.393, 12.338], [8.445, 1.277, 11.106], [1.139, 4.697, 11.333], [1.196, 0.878, 8.526], [5.708, 9.36, 11.723], [10.424, 8.464, 6.104], [8.599, 2.584, 19.778], [3.23, 2.586, 17.943], [1.422, 2.58, 19.905], [8.412, 6.585, 18.275], [10.161, 1.219, 21.799], [3.165, 3.978, 19.463], [4.807, 7.791, 19.915], [4.92, 5.065, 19.681], [4.844, 1.282, 18.332], [10.218, 4.02, 19.419], [3.154, 9.202, 19.457], [6.523, 9.169, 19.487], [6.661, 4.998, 23.188], [4.858, 1.092, 15.953], [4.913, 8.95, 23.552], [4.854, 2.605, 19.964], [4.913, 7.582, 22.082], [1.435, 5.143, 19.781], [3.157, 3.748, 21.602], [6.661, 6.466, 21.793], [10.165, 3.747, 21.605], [10.161, 4.997, 23.19], [3.159, 1.218, 21.796], [10.051, 9.388, 19.449], [4.908, 3.701, 23.552], [1.414, 8.947, 23.554], [8.107, 10.386, 19.379], [10.16, 6.466, 21.797], [5.912, 10.073, 17.71], [1.413, 3.7, 23.564], [1.41, 0.89, 23.614], [8.411, 0.893, 23.613], [6.652, 7.666, 18.18], [8.408, 6.145, 23.611], [6.668, 3.746, 21.604], [4.912, 0.891, 23.606], [8.435, 5.101, 19.69], [4.912, 2.332, 22.081], [6.669, 8.995, 21.599], [4.804, 9.681, 16.089], [1.41, 7.582, 22.079], [1.41, 6.143, 23.612], [8.412, 7.584, 22.08], [1.44, 6.618, 18.38], [6.653, 2.256, 18.202], [10.259, 8.05, 17.963], [10.081, 0.552, 18.255], [3.187, 10.496, 17.731], [10.161, 10.244, 23.185], [1.466, 1.33, 18.205], [10.218, 5.558, 17.913], [3.188, 7.877, 17.856], [3.163, 6.467, 21.797], [6.664, 10.247, 23.184], [10.163, 8.996, 21.598], [1.457, 10.32, 19.639], [6.695, 3.896, 19.467], [8.467, 7.889, 19.931], [1.41, 2.334, 22.088], [8.413, 2.336, 22.086], [3.16, 10.243, 23.184], [8.416, 3.701, 23.563], [1.07, 1.347, 16.016], [3.096, 5.383, 17.868], [3.16, 4.996, 23.188], [6.665, 1.218, 21.794], [4.808, 10.412, 19.866], [4.913, 6.144, 23.614], [8.415, 8.95, 23.555], [4.914, 6.493, 18.227], [3.16, 8.995, 21.597], [5.257, 6.862, 16.127], [0.194, 3.043, 17.686], [9.674, 3.251, 14.638], [8.544, 1.752, 16.602], [3.464, 6.055, 14.676], [10.245, 6.532, 15.095], [1.364, 9.55, 15.224], [8.044, 0.218, 14.567], [6.675, 5.156, 17.873], [1.494, 7.818, 19.961], [8.399, 1.373, 18.383], [3.1, 2.639, 15.244], [8.103, 6.773, 16.128], [6.753, 3.373, 15.829], [10.11, 2.378, 16.133]]}, "structure_after_r2SCAN": {"cell_angstrom": [10.5, 10.5, 29.0], "elements": "O Si Si Si O O O Si O O O O O O O Si O O Si Si O O Si O O Si O O Si O Si O Si O Si O O O Si O O O O O Si Si O O O Si O O O O Si O O Si O O O O O Si O Si O Si Si Si O O O O O Hf O Hf O O Hf Hf Hf Hf Hf O O O Hf O O O O Hf O Hf O O O O O O O O O O O O O Hf O Hf Hf O Hf Hf O O O O Hf Hf O O O Hf O O Hf O Hf Hf Hf O O O Hf O O O O Hf O O O O O Tl Tl Tl Tl O O Al Tl O Tl Al", "tags": "11101010011010101100010010001110100001111110111101101010100001010011101011112111111121212122222122121222122212212221111121112221112222112212212111111111111111", "positions_angstrom": [[9.305, 2.078, 9.939], [6.006, 10.054, 10.224], [3.144, 6.681, 10.946], [6.634, 8.382, 7.643], [6.684, 6.594, 13.824], [3.826, 2.789, 8.958], [6.944, 0.879, 10.5], [9.465, 2.589, 8.411], [0.504, 2.255, 7.947], [9.03, 10.339, 11.524], [2.08, 7.319, 9.894], [0.215, 10.23, 7.905], [3.041, 9.814, 11.84], [9.564, 5.928, 6.224], [4.481, 10.461, 9.75], [0.152, 10.073, 6.269], [0.145, 5.639, 10.469], [6.647, 5.854, 11.339], [8.408, 1.641, 5.974], [4.251, 2.934, 7.419], [5.741, 6.997, 7.645], [4.21, 9.173, 14.066], [5.97, 5.375, 7.566], [7.142, 5.053, 6.502], [4.314, 6.075, 9.994], [5.689, 0.572, 6.236], [8.088, 7.968, 7.1], [10.138, 7.206, 8.534], [9.349, 3.592, 13.021], [0.303, 3.776, 12.304], [5.613, 5.162, 10.369], [8.391, 1.663, 7.609], [3.595, 3.117, 10.497], [6.766, 9.087, 9.086], [2.854, 0.858, 6.282], [1.548, 0.157, 5.61], [4.211, 0.313, 5.566], [1.643, 0.639, 10.067], [0.44, 7.156, 9.926], [8.33, 7.674, 12.079], [4.879, 3.909, 11.094], [10.499, 8.315, 10.935], [2.104, 3.745, 10.422], [4.683, 4.481, 7.119], [9.491, 8.85, 12.091], [4.303, 9.007, 12.489], [6.567, 8.846, 15.27], [8.6, 5.05, 12.886], [3.076, 2.492, 6.357], [7.603, 6.313, 12.542], [2.274, 5.691, 11.94], [6.43, 4.784, 9.002], [10.024, 8.984, 13.577], [9.149, 4.119, 8.015], [6.729, 7.243, 15.34], [2.651, 0.53, 7.892], [3.951, 7.481, 12.082], [9.586, 7.378, 7.001], [9.504, 0.503, 5.576], [8.792, 3.213, 5.576], [6.974, 1.133, 5.386], [3.548, 1.785, 11.39], [6.045, 9.573, 6.731], [3.16, 0.39, 10.662], [5.433, 1.809, 7.273], [8.686, 4.574, 6.521], [8.478, 2.392, 12.288], [8.432, 1.274, 11.07], [1.148, 4.688, 11.304], [1.196, 0.878, 8.526], [5.707, 9.378, 11.703], [10.424, 8.464, 6.104], [8.681, 2.542, 19.579], [3.301, 2.556, 17.753], [1.499, 2.552, 19.707], [8.477, 6.538, 18.095], [10.242, 1.179, 21.601], [3.238, 3.948, 19.278], [4.886, 7.759, 19.719], [4.999, 5.026, 19.503], [4.929, 1.27, 18.158], [10.291, 3.991, 19.236], [3.239, 9.169, 19.274], [6.602, 9.14, 19.293], [6.742, 4.958, 22.989], [4.899, 1.08, 15.784], [4.994, 8.91, 23.354], [4.93, 2.578, 19.769], [4.994, 7.542, 21.883], [1.507, 5.117, 19.582], [3.238, 3.707, 21.403], [6.742, 6.425, 21.595], [10.246, 3.707, 21.406], [10.242, 4.956, 22.992], [3.24, 1.178, 21.598], [10.14, 9.344, 19.253], [4.99, 3.66, 23.354], [1.495, 8.906, 23.355], [8.189, 10.343, 19.192], [10.241, 6.426, 21.599], [5.993, 10.059, 17.537], [1.494, 3.66, 23.366], [1.492, 0.849, 23.416], [8.492, 0.853, 23.415], [6.721, 7.635, 17.984], [8.489, 6.104, 23.413], [6.749, 3.705, 21.406], [4.993, 0.851, 23.408], [8.512, 5.065, 19.513], [4.993, 2.292, 21.882], [6.75, 8.955, 21.4], [4.789, 9.676, 15.992], [1.492, 7.541, 21.88], [1.491, 6.103, 23.413], [8.493, 7.543, 21.881], [1.516, 6.585, 18.187], [6.74, 2.217, 18.017], [10.366, 8.035, 17.746], [10.164, 0.514, 18.078], [3.277, 10.459, 17.542], [10.242, 10.203, 22.986], [1.54, 1.297, 18.025], [10.289, 5.53, 17.716], [3.285, 7.855, 17.648], [3.244, 6.427, 21.599], [6.745, 10.206, 22.985], [10.244, 8.956, 21.399], [1.547, 10.29, 19.444], [6.778, 3.852, 19.287], [8.557, 7.851, 19.722], [1.492, 2.294, 21.89], [8.494, 2.296, 21.888], [3.242, 10.203, 22.985], [8.498, 3.661, 23.364], [1.142, 1.313, 15.833], [3.174, 5.344, 17.678], [3.241, 4.955, 22.99], [6.746, 1.177, 21.595], [4.883, 10.385, 19.681], [4.994, 6.103, 23.416], [8.496, 8.91, 23.356], [4.994, 6.448, 18.063], [3.242, 8.955, 21.398], [5.304, 6.74, 15.983], [0.244, 3.001, 17.505], [9.68, 3.274, 14.552], [8.608, 1.65, 16.42], [3.359, 6.114, 14.706], [10.264, 6.426, 14.951], [1.294, 9.472, 15.162], [7.901, 0.204, 14.419], [6.764, 5.111, 17.698], [1.572, 7.789, 19.755], [8.476, 1.323, 18.2], [3.13, 2.652, 15.108], [8.15, 6.749, 15.973], [6.805, 3.339, 15.658], [10.161, 2.314, 15.973]]}, "run_times": ["melt and quench of 2 cells with the learned potential PET-MAD, 64 runs (158 atoms): 2,006 to 5,754 s each on 4 vCPUs (AMD EPYC, Intel Xeon).", "r²SCAN relaxation, 123 runs (158 atoms): 98 to 1,261 s each on 16 vCPUs (AMD EPYC, Intel Xeon).", "HSE06 single point, 4 runs (158 atoms): 378 to 661 s each on 16 vCPUs (AMD EPYC, Intel Xeon)."]}